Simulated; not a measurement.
{"formula": "SrTiN2", "space_group": "P4/nmm", "property": "point defect", "of": {"defect": "C on N's site", "site": ["N", "2a", 0.75, 0.25, 0]}, "method": {"name": "HSE06 supercell at one k-point, with the atoms held where r²SCAN left them after a search in PBEsol, and corrected for its size", "program": "VASP 6.6.1, with our DFT code for the band gap and the permittivities, and pydefect 0.10.1 for the correction", "known_error": "Only two deep acceptors' levels were checked, which were 0.06 and 0.13 eV deeper than measured."}, "notes": ["Only the nearest neighbours are listed, so longer bonds may be left out.", "The remaining notes are on the crystal's structure and ground state.", "The gap in r²SCAN is typically 20 to 30% too narrow, by our tests."], "caution": "Some of these results are doubtful; see the notes after them.", "structure": {"origin_choice": 2, "cell": {"a": 3.879, "c": 7.706}, "sites": [["Sr", "2c", 0.25, 0.25, 0.3382], ["Ti", "2c", 0.25, 0.25, 0.9133], ["N", "2a", 0.75, 0.25, 0], ["N", "2c", 0.25, 0.25, 0.6765]], "relaxed_in": "r²SCAN", "starting_structure": "a calculated one from the Materials Project"}, "values": {"host_band_gap_eV": 1.96, "stable_charges": [3, -1], "further_charges_may_be_stable": true, "transition_levels": [{"charges": "+3/-1", "above_valence_band_eV": 0.65, "below_conduction_band_eV": 1.3}]}, "ground_state": {"method": "r²SCAN", "program": "our DFT code", "energy_above_hull_meV_per_atom": 0, "magnetic_order": "none"}, "notes_on_the_results": {"notes": ["Charges from +3 to −1 were calculated, in a supercell of 64 atoms whose images lie 10.9 Å apart. There, at one mean-value k-point, away from Γ, VASP relaxed 16 defect structures with PBEsol, and then, with r²SCAN, the best at each charge that the defect held. A relaxation stops, often at its first step in the second functional, once it is predicted to gain under 4 meV more in the first or 8 meV in the second, and that gain is counted. One that runs out of steps may have up to 50 meV left. The size correction (after Kumagai and Oba) uses a static permittivity of 19 to 28 by axis. Of two sites it is on the one that is lowest at a charge of −1, by 0.85 eV in PBEsol. Its other charges were started only there, and on another site its levels may differ.", "VASP then ran HSE06 on five of the defect's structures and on the perfect cell, with the atoms held. Those are the states that were stable in r²SCAN or might become so, and the hybrid hasn't tested any other charge. The valence-band top is the perfect cell's highest level, moved by r²SCAN's step from its k-point to the true top, and the gap of 2.0 eV is HSE06's by our DFT code.", "As the Fermi level rises through the gap, the defect's charge goes from +3 to −1. (+3/−1) lies 0.65 eV above the valence-band top and 1.30 eV below the conduction-band bottom. It takes more than one electron at once (negative U), and there the charge +2 lies 0.05 eV higher, +1 lies 0.28 eV higher and 0 lies 0.03 eV higher.", "Counting from the valence-band top, the study from r²SCAN's energies, in the same gap, has (+3/0) at 0.53 eV; (0/−1) at 0.74 eV. Not all of that study's levels are settled.", "At a charge of −1, it has 4 Ti at 2.06 Å, where N had 4 Ti at 2.05 Å. At a charge of +3, it has 1 N at 1.34 Å and 2 Ti at 2.12 Å, where N had 4 Ti at 2.05 Å (of which 2 Ti are now 2.39 Å away), and lies 0.4 Å off the site, and one N atom has moved 1.0 Å towards the defect's site.", "At a charge of +3, HSE06 leaves a force of 0.7 eV/Å, net of any in the perfect cell, on an atom, so that state might gain up to some tenths of an eV by relaxing."]}, "run_times": {"this_property": ["Our DFT code, r²SCAN single point (8 atoms, 72 k-points): 4 s on 4 vCPUs (AMD EPYC).", "Our DFT code, HSE06 single point with band energies (8 atoms, 128 k-points, bands at 4 k-points): 36 s on 16 vCPUs (Intel Xeon).", "Our DFT code, r²SCAN single point with band energies (8 atoms, 216 k-points, bands at 4 k-points): 6 s on 4 vCPUs (Intel Xeon 6975P-C).", "Our DFT code, r²SCAN DFPT Γ-point phonons, permittivity and Born charges with their ground state (8 atoms, 192 k-points, further k-points of its own for the field's response): 53 s on 4 vCPUs (Intel Xeon 6975P-C).", "pydefect, finite-size charge corrections, 22 runs: 2 to 4 s each on 4 vCPUs, summing to 50 s.", "Its runs, timed or not, include those on the perfect crystal, and the semilocal search for the defect's structures."]}}